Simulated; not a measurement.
{"formula": "CeCuMgS3", "space_group": "P2_1/m", "property": "relaxed structure and formation energy", "method": {"name": "r²SCAN", "program": "dft", "known_error": "On compounds other than oxides and halides in our tests, it missed measured formation enthalpies by 0.06 eV per atom and volumes by 1.6% on average. Its competing phases and elements may have used any of our builds. Put on one zero, their energies agreed within 0.13 meV per atom in nine of ten, but about one magnetic run in fifty ended in another state."}, "notes": ["A learned potential took the relaxation's first steps, and DFT finished it. No distortion of lower symmetry was looked for, except any that an order of spins or orbitals brings, so the crystal may be unstable against one.", "The hull is built from a list of measured and predicted phases of these elements, in the same method. Most of those were relaxed by a learned potential and then loosely by DFT, which in a few left the potential's cell as it was.", "In our tests the cohesive energies of 22 transition metals missed by 0.4 eV per atom on average, and a compound carries its elements' errors in proportion.", "A label such as S1 counts that element's sites, in the structure's order.", "Our list of phases has no other structure of this formula, so none was compared.", "r²SCAN leaves the 4f electron of trivalent Ce at the Fermi level, which can make an insulator a metal. A partly filled 4f shell has several states in r²SCAN, and a calculation can end in one that is up to 0.1 eV per atom above the lowest.", "Beside the open 4f shell of trivalent Ce, Eu or Yb, the gap in r²SCAN usually opens at the 4f levels, and was 4 to 8 times too narrow in our tests on five oxides.", "r²SCAN can choose the wrong magnetic order, or give one to a crystal that really has none.", "The moment on Ce is the spin alone, without the orbital moment, which opposes the spin and is usually larger."], "caution": "Some of these results are doubtful; see the notes after them.", "structure": {"cell": {"a": 7.719, "b": 3.818, "c": 8.348, "beta": 103.67}, "sites": [["Ce", "2e", 0.1914, 0.25, 0.2397], ["Cu", "2e", 0.0851, 0.25, 0.585], ["Mg", "2e", 0.6614, 0.25, 0.155], ["S", "2e", 0.1011, 0.25, 0.864], ["S", "2e", 0.567, 0.25, 0.8416], ["S", "2e", 0.7665, 0.25, 0.4818]], "relaxed_in": "r²SCAN", "before_relaxation": {"source": "a calculated one from the Alexandria database", "space_group": "P2_1/m", "cell": {"a": 7.724, "b": 3.798, "c": 8.357, "beta": 103.36}, "sites": [["Ce", "2e", 0.1885, 0.25, 0.2386], ["Cu", "2e", 0.0868, 0.25, 0.5872], ["Mg", "2e", 0.6604, 0.25, 0.1552], ["S", "2e", 0.1009, 0.25, 0.8658], ["S", "2e", 0.569, 0.25, 0.8411], ["S", "2e", 0.7648, 0.25, 0.4847]]}}, "values": {"formation_energy_eV_per_atom": -1.619, "energy_above_hull_meV_per_atom": 37, "cohesive_energy_eV_per_atom": 4.69, "band_gap_eV": 0.54, "gap_is_direct": true, "least_direct_gap_eV": 0.54, "density_g_per_cm3": 4.5, "volume_Å3_per_atom": 19.92, "magnetic_order": "ferromagnetic", "kind_of_order_is_decided_in_this_method": false, "net_moment_μB_per_formula_unit": 1.0, "dimensions_of_bonding": 3, "is_polar": false, "nearest_neighbours_Å": {"Cu–S": 2.3, "Mg–S": 2.54, "Ce–S": 2.86}, "neighbours": {"Ce": "7 S at 2.86 to 3.05 Å and 3 Cu (1 at 3.18 and 2 at 3.44 Å)", "Cu": "4 S (1 at 2.30, 2 at 2.36 and 1 at 2.41 Å), 2 Cu at 2.55 Å, 3 Ce (1 at 3.18 and 2 at 3.44 Å) and 2 Mg at 3.19 Å [CuS₄ tetrahedron, angles 100 to 115°]", "Mg": "6 S at 2.54 to 2.68 Å [MgS₆ octahedron, angles 87 to 94°]", "S1": "1 Cu at 2.30 Å, 2 Mg at 2.68 Å and 3 Ce (2 at 2.93 and 1 at 3.05 Å)", "S2": "3 Mg (1 at 2.54 and 2 at 2.60 Å) and 2 Ce at 2.86 Å", "S3": "3 Cu (2 at 2.36 and 1 at 2.41 Å), 1 Mg at 2.66 Å and 2 Ce at 2.97 Å"}, "shortest_distances_of_other_pairs_Å": {"Mg–Mg": 3.67, "Ce–Ce": 3.82, "Ce–Mg": 3.86}, "lowest_mixture_of_other_formulas": [{"formula": "CeCuS2", "space_group": "Pnma", "share_of_atoms": 0.667, "formation_energy_eV_per_atom": -1.645, "structure_is_from": "Alexandria"}, {"formula": "MgS", "space_group": "Fm-3m", "share_of_atoms": 0.333, "formation_energy_eV_per_atom": -1.677, "structure_is_from": "the Materials Project"}], "energy_above_that_mixture_meV_per_atom": 37}, "notes_on_the_results": {"notes": ["Through its 7 S, Ce shares faces with 2 Ce, edges with 2 Ce, 3 Cu and 4 Mg, and corners with 3 Cu and 6 Mg. Through its 4 S, Cu shares edges with 3 Ce, 2 Cu and 2 Mg, and corners with 3 Ce, 2 Cu (Cu–S–Cu 108°) and 1 Mg. Through its 6 S, Mg shares edges with 4 Ce, 2 Cu and 4 Mg, and corners with 6 Ce and 1 Cu.", "The formation energy is relative to fcc Ce, fcc Cu, hcp Mg and orthorhombic S₈.", "The CeCuS₂ in the mixture lies 8 meV per atom below a measured form, which is in space group P2_1/c (COD 7222562).", "The magnetic order is undecided, since the lowest states are too close to rank with confidence.", "The gap depends on the order: in r²SCAN and on the same k-points, another state, with opposed spins and no net moment, has a gap that is 0.10 eV wider.", "A distortion to a lower symmetry shifts atoms by up to 0.02 Å, which is averaged out in the structure that is given.", "The band gap is direct, at the zone-boundary point k = (0, 0, 0.5). Both edges of the gap belong to the majority spin. The valence bands are as high at a point near k = (0.29, 0, 0.31), to within 0.01 eV. Here k is in the reciprocal axes of the conventional cell."]}, "run_times": {"relaxation_and_ground_state": ["The learned potential PET-MAD, first guess at the structure, which DFT may not use (12 atoms): 11 s on 4 vCPUs (AMD EPYC).", "r²SCAN single point (12 atoms, 36 k-points, spin-polarised): 82 s on 4 vCPUs (Intel Xeon).", "r²SCAN single point, 12 runs (spin-polarised): from 26 s (12 atoms, 160 k-points, light settings) to 5.0 min (24 atoms, 72 k-points, light settings) on 16 vCPUs, summing to 22 min.", "r²SCAN relaxation, 2 runs (12 atoms, spin-polarised): 5.1 min (168 k-points, 9 steps) and 7.9 min (378 k-points, 7 steps) on 16 vCPUs (Intel Xeon).", "r²SCAN single point (12 atoms, 144 k-points, light settings): 21 s on 4 vCPUs (Intel Xeon).", "r²SCAN single point, 6 runs (spin-polarised): from 15 s (12 atoms, 160 k-points) to 1.7 min (24 atoms, 80 k-points) on 16 vCPUs, summing to 5.4 min.", "r²SCAN relaxation, 5 runs (24 atoms, spin-polarised): from 67 s (80 k-points, 2 steps) to 3.1 min (48 k-points, 5 steps) on 16 vCPUs (Intel Xeon), summing to 9.7 min.", "r²SCAN single point with band energies, 2 runs (12 atoms, 160 k-points, spin-polarised): 35 s (bands at 38 k-points) and 60 s (bands at 295 k-points) on 16 vCPUs (Intel Xeon).", "Together these used 14 vCPU-hours."]}}